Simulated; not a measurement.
{"material": "Si₀.₇₁₈₇₅Ge₀.₂₈₁₂₅/Si₀.₅Ge₀.₅ on Si₀.₅Ge₀.₅(110)", "family": "junctions of silicon, germanium and tin", "design": {"substrate": "Si0.5Ge0.5", "face": "110", "first": "Si0.71875Ge0.28125", "second": "Si0.5Ge0.5"}, "junction": "Si₀.₇₁₈₇₅Ge₀.₂₈₁₂₅/Si₀.₅Ge₀.₅ on Si₀.₅Ge₀.₅(110)", "substrate": "Si0.5Ge0.5", "face": "110", "method": "VASP. Each layer is strained to the substrate's lattice and relaxed in r²SCAN+rVV10. Its band edges are HSE06's, plus the shift that spin–orbit coupling gives the valence edge in r²SCAN. A superlattice of the two, relaxed in r²SCAN, lines them up. An alloy's conduction edge is the centre of its lowest unfolded valley. Its valence edge comes from the centre of its cell's three top levels, split again by the standard three-band formula, with its parents' calculated splitting under this strain and the cell's own strength of spin–orbit coupling.", "check_against_measurements": {"summary": "Against 19 measured junctions on (001), the barrier for holes missed by 0.10 eV on average, which passed narrowly. Most were measured by only one laboratory each, 17 have pure silicon as one side, and only three differ in tin, by up to 10%. The four barriers for electrons all join silicon to alloys with at most 35% germanium, so those in germanium-rich or tin alloys are unchecked, as are junctions of germanium with its tin alloys, the (110) face and the gaps.", "properties": {"barrier for holes": {"bar": "met", "least_change_taken_as_resolved": "0.2 eV"}, "barrier for electrons": {"bar": "missed, with only four measured junctions against the six needed, though those were 0.05 eV off on average", "least_change_taken_as_resolved": "0.2 eV"}}}, "limits": "The atoms are at rest and the interfaces abrupt. Each layer is taken as coherent and uniform, whether or not it could be grown so. This method's gaps are mostly too small, by up to about 0.3 eV in cubic III–V compounds, 0.5 in cubic II–VI ones and 0.9 in ZnO, so it can close a narrow gap that is really open. Against the centre of the top levels in cells of 256 atoms, in r²SCAN without spin–orbit coupling, an alloy's valence edge was mostly within 0.04 eV, but up to 0.12 too low in alloys of very unlike anions, whose highest, partly localised level lay up to 0.18 above it. The small cell also mixes the valleys, so the conduction edge can lie 0.3 eV above the cell's lowest level, and is then uncertain by about 0.1.", "definition": "A barrier is the step in energy that a carrier meets in passing from the first layer into the second, as the mean of the superlattice's two interfaces. For electrons it is the second layer's conduction edge less the first's, and for holes the first layer's valence edge less the second's.", "barriers_eV": {"HSE06": {"electrons": 0.135, "holes": -0.098}, "HSE06 with spin–orbit coupling": {"electrons": 0.135, "holes": -0.136}}, "alignment_as_calculated": "of type II, with electrons in the first layer and holes in the second, whose edges lie 0.86 eV apart, though its smaller barrier is near enough to zero for the method's error to change the type", "first_layer": {"material": "Si0.71875Ge0.28125", "cell": "one special quasirandom structure of 32 atoms", "unstrained_a_by_Vegards_law_A": 5.493, "mean_strain_in_plane_percent": 0.87, "strain_along_growth_axis_percent": -0.58, "mean_tensile_stress_in_plane_GPa": 2.0, "mean_bond_lengths_A": {"Ge–Ge": 2.433, "Si–Ge": 2.406, "Si–Si": 2.367}, "band_gap_eV": {"HSE06": 1.013, "HSE06 with spin–orbit coupling": 0.993}, "HSE06_valleys_above_conduction_edge_eV": {"Δ": [0.0, 0.0, 0.03], "X": [0.11, 0.11, 0.08], "L": [0.58, 0.58, 0.74, 0.75], "Γ": [1.86]}, "splitting_of_top_two_valence_bands_from_its_parents_under_this_strain_eV": 0.087, "small_cells_own_highest_level_above_the_valence_edge_eV": 0.019, "structure_before_relaxing": {"cell_A": [[7.836, 0.0, 0.0], [0.0, 11.082, 0.0], [0.0, 0.0, 7.728]], "symbols": ["Si", "Si", "Si", "Si", "Ge", "Si", "Si", "Si", "Ge", "Si", "Si", "Ge", "Ge", "Ge", "Ge", "Si", "Si", "Si", "Si", "Si", "Si", "Si", "Ge", "Si", "Si", "Ge", "Si", "Si", "Si", "Si", "Ge", "Si"], "positions_A": [[0.0, 0.0, 0.966], [0.0, 1.385, 2.898], [1.959, 2.77, 2.898], [1.959, 4.156, 0.966], [0.0, 0.0, 4.83], [0.0, 1.385, 6.762], [1.959, 2.77, 6.762], [1.959, 4.156, 4.83], [0.0, 5.541, 0.966], [0.0, 6.926, 2.898], [1.959, 8.312, 2.898], [1.959, 9.697, 0.966], [0.0, 5.541, 4.83], [0.0, 6.926, 6.762], [1.959, 8.312, 6.762], [1.959, 9.697, 4.83], [3.918, 0.0, 0.966], [3.918, 1.385, 2.898], [5.877, 2.77, 2.898], [5.877, 4.156, 0.966], [3.918, 0.0, 4.83], [3.918, 1.385, 6.762], [5.877, 2.77, 6.762], [5.877, 4.156, 4.83], [3.918, 5.541, 0.966], [3.918, 6.926, 2.898], [5.877, 8.312, 2.898], [5.877, 9.697, 0.966], [3.918, 5.541, 4.83], [3.918, 6.926, 6.762], [5.877, 8.312, 6.762], [5.877, 9.697, 4.83]]}, "structure_after_relaxing": {"cell_A": [[7.836, 0.0, 0.0], [0.0, 11.082, 0.0], [0.0, 0.0, 7.723]], "symbols": ["Si", "Si", "Si", "Si", "Ge", "Si", "Si", "Si", "Ge", "Si", "Si", "Ge", "Ge", "Ge", "Ge", "Si", "Si", "Si", "Si", "Si", "Si", "Si", "Ge", "Si", "Si", "Ge", "Si", "Si", "Si", "Si", "Ge", "Si"], "positions_A": [[-0.021, 0.029, 0.972], [-0.003, 1.427, 2.876], [1.973, 2.755, 2.892], [1.988, 4.13, 0.97], [0.004, 0.005, 4.82], [0.021, 1.396, 6.777], [1.967, 2.753, 6.762], [1.984, 4.124, 4.823], [0.004, 5.511, 1.003], [0.0, 6.973, 2.901], [1.946, 8.312, 2.916], [1.962, 9.734, 0.995], [-0.001, 5.504, 4.79], [-0.005, 6.927, 6.754], [1.997, 8.309, 6.735], [1.988, 9.711, 4.797], [3.939, 0.026, 0.98], [3.921, 1.396, 2.898], [5.862, 2.762, 2.896], [5.849, 4.15, 0.993], [3.915, 0.004, 4.811], [3.898, 1.363, 6.754], [5.87, 2.759, 6.757], [5.852, 4.145, 4.799], [3.915, 5.51, 0.954], [3.918, 6.928, 2.896], [5.891, 8.335, 2.894], [5.873, 9.74, 0.991], [3.919, 5.504, 4.839], [3.922, 6.877, 6.758], [5.838, 8.333, 6.762], [5.849, 9.717, 4.803]]}}, "second_layer": {"material": "Si0.5Ge0.5", "cell": "one special quasirandom structure of 32 atoms", "unstrained_a_by_Vegards_law_A": 5.541, "mean_strain_in_plane_percent": 0.0, "strain_along_growth_axis_percent": -0.19, "mean_tensile_stress_in_plane_GPa": 0.3, "mean_bond_lengths_A": {"Ge–Ge": 2.439, "Si–Ge": 2.397, "Si–Si": 2.359}, "band_gap_eV": {"HSE06": 1.05, "HSE06 with spin–orbit coupling": 0.991}, "HSE06_valleys_above_conduction_edge_eV": {"Δ": [0.02, 0.02, 0.0], "X": [0.17, 0.17, 0.13], "L": [0.42, 0.42, 0.44, 0.44], "Γ": [1.46]}, "splitting_of_top_two_valence_bands_from_its_parents_under_this_strain_eV": 0.0, "small_cells_own_highest_level_above_the_valence_edge_eV": 0.014, "structure_before_relaxing": {"cell_A": [[7.836, 0.0, 0.0], [0.0, 11.082, 0.0], [0.0, 0.0, 7.836]], "symbols": ["Ge", "Si", "Ge", "Ge", "Ge", "Si", "Si", "Si", "Ge", "Ge", "Si", "Ge", "Ge", "Ge", "Ge", "Si", "Si", "Si", "Si", "Ge", "Si", "Si", "Ge", "Si", "Si", "Ge", "Ge", "Ge", "Si", "Ge", "Si", "Si"], "positions_A": [[0.0, 0.0, 0.98], [0.0, 1.385, 2.939], [1.959, 2.77, 2.939], [1.959, 4.156, 0.98], [0.0, 0.0, 4.898], [0.0, 1.385, 6.857], [1.959, 2.77, 6.857], [1.959, 4.156, 4.898], [0.0, 5.541, 0.98], [0.0, 6.926, 2.939], [1.959, 8.312, 2.939], [1.959, 9.697, 0.98], [0.0, 5.541, 4.898], [0.0, 6.926, 6.857], [1.959, 8.312, 6.857], [1.959, 9.697, 4.898], [3.918, 0.0, 0.98], [3.918, 1.385, 2.939], [5.877, 2.77, 2.939], [5.877, 4.156, 0.98], [3.918, 0.0, 4.898], [3.918, 1.385, 6.857], [5.877, 2.77, 6.857], [5.877, 4.156, 4.898], [3.918, 5.541, 0.98], [3.918, 6.926, 2.939], [5.877, 8.312, 2.939], [5.877, 9.697, 0.98], [3.918, 5.541, 4.898], [3.918, 6.926, 6.857], [5.877, 8.312, 6.857], [5.877, 9.697, 4.898]]}, "structure_after_relaxing": {"cell_A": [[7.836, 0.0, 0.0], [0.0, 11.082, 0.0], [0.0, 0.0, 7.821]], "symbols": ["Ge", "Si", "Ge", "Ge", "Ge", "Si", "Si", "Si", "Ge", "Ge", "Si", "Ge", "Ge", "Ge", "Ge", "Si", "Si", "Si", "Si", "Ge", "Si", "Si", "Ge", "Si", "Si", "Ge", "Ge", "Ge", "Si", "Ge", "Si", "Si"], "positions_A": [[0.0, 0.056, 0.978], [-0.028, 1.412, 2.95], [1.974, 2.743, 2.963], [1.99, 4.135, 0.947], [-0.0, -0.003, 4.888], [0.028, 1.412, 6.826], [1.974, 2.744, 6.813], [1.989, 4.134, 4.916], [-0.0, 5.544, 0.978], [0.031, 6.956, 2.951], [1.977, 8.337, 2.963], [1.99, 9.72, 1.009], [0.0, 5.485, 4.888], [-0.031, 6.956, 6.825], [1.976, 8.337, 6.814], [1.989, 9.718, 4.86], [3.918, 0.052, 0.978], [3.946, 1.359, 2.947], [5.862, 2.744, 2.964], [5.846, 4.135, 1.008], [3.918, -0.002, 4.888], [3.89, 1.359, 6.829], [5.862, 2.743, 6.813], [5.847, 4.134, 4.86], [3.918, 5.541, 0.978], [3.887, 6.897, 2.948], [5.86, 8.337, 2.963], [5.846, 9.72, 0.946], [3.918, 5.487, 4.888], [3.949, 6.897, 6.828], [5.859, 8.337, 6.813], [5.847, 9.718, 4.916]]}}, "superlattice_before_relaxing": {"cell_A": [[7.836, 0.0, 0.0], [0.0, 11.082, 0.0], [0.0, 0.0, 31.088]], "symbols": ["Si", "Si", "Si", "Si", "Ge", "Si", "Si", "Si", "Ge", "Si", "Si", "Ge", "Ge", "Ge", "Ge", "Si", "Si", "Si", "Si", "Si", "Si", "Si", "Ge", "Si", "Si", "Ge", "Si", "Si", "Si", "Si", "Ge", "Si", "Si", "Si", "Si", "Si", "Ge", "Si", "Si", "Si", "Ge", "Si", "Si", "Ge", "Ge", "Ge", "Ge", "Si", "Si", "Si", "Si", "Si", "Si", "Si", "Ge", "Si", "Si", "Ge", "Si", "Si", "Si", "Si", "Ge", "Si", "Ge", "Si", "Ge", "Ge", "Ge", "Si", "Si", "Si", "Ge", "Ge", "Si", "Ge", "Ge", "Ge", "Ge", "Si", "Si", "Si", "Si", "Ge", "Si", "Si", "Ge", "Si", "Si", "Ge", "Ge", "Ge", "Si", "Ge", "Si", "Si", "Ge", "Si", "Ge", "Ge", "Ge", "Si", "Si", "Si", "Ge", "Ge", "Si", "Ge", "Ge", "Ge", "Ge", "Si", "Si", "Si", "Si", "Ge", "Si", "Si", "Ge", "Si", "Si", "Ge", "Ge", "Ge", "Si", "Ge", "Si", "Si"], "positions_A": [[7.815, 0.029, 0.972], [7.833, 1.427, 2.876], [1.973, 2.755, 2.892], [1.988, 4.13, 0.97], [0.004, 0.005, 4.82], [0.021, 1.396, 6.777], [1.967, 2.753, 6.762], [1.984, 4.124, 4.823], [0.004, 5.511, 1.003], [0.0, 6.973, 2.901], [1.946, 8.312, 2.916], [1.962, 9.734, 0.995], [7.836, 5.504, 4.79], [7.831, 6.927, 6.754], [1.997, 8.309, 6.735], [1.988, 9.711, 4.797], [3.939, 0.026, 0.98], [3.921, 1.396, 2.898], [5.862, 2.762, 2.896], [5.849, 4.15, 0.993], [3.915, 0.004, 4.811], [3.898, 1.363, 6.754], [5.87, 2.759, 6.757], [5.852, 4.145, 4.799], [3.915, 5.51, 0.954], [3.918, 6.928, 2.896], [5.891, 8.335, 2.894], [5.873, 9.74, 0.991], [3.919, 5.504, 4.839], [3.922, 6.877, 6.758], [5.838, 8.333, 6.762], [5.849, 9.717, 4.803], [7.815, 0.029, 8.695], [7.833, 1.427, 10.599], [1.973, 2.755, 10.615], [1.988, 4.13, 8.693], [0.004, 0.005, 12.543], [0.021, 1.396, 14.5], [1.967, 2.753, 14.485], [1.984, 4.124, 12.546], [0.004, 5.511, 8.726], [0.0, 6.973, 10.624], [1.946, 8.312, 10.639], [1.962, 9.734, 8.718], [7.836, 5.504, 12.513], [7.831, 6.927, 14.477], [1.997, 8.309, 14.458], [1.988, 9.711, 12.52], [3.939, 0.026, 8.703], [3.921, 1.396, 10.621], [5.862, 2.762, 10.619], [5.849, 4.15, 8.716], [3.915, 0.004, 12.534], [3.898, 1.363, 14.477], [5.87, 2.759, 14.48], [5.852, 4.145, 12.522], [3.915, 5.51, 8.677], [3.918, 6.928, 10.619], [5.891, 8.335, 10.617], [5.873, 9.74, 8.713], [3.919, 5.504, 12.562], [3.922, 6.877, 14.481], [5.838, 8.333, 14.485], [5.849, 9.717, 12.526], [0.0, 0.056, 16.424], [7.808, 1.412, 18.396], [1.974, 2.743, 18.409], [1.99, 4.135, 16.393], [0.0, 11.079, 20.334], [0.028, 1.412, 22.272], [1.974, 2.744, 22.259], [1.989, 4.134, 20.362], [7.836, 5.544, 16.424], [0.031, 6.956, 18.397], [1.977, 8.337, 18.409], [1.99, 9.72, 16.455], [0.0, 5.485, 20.334], [7.805, 6.956, 22.271], [1.976, 8.337, 22.26], [1.989, 9.718, 20.306], [3.918, 0.052, 16.424], [3.946, 1.359, 18.393], [5.862, 2.744, 18.409], [5.846, 4.135, 16.454], [3.918, 11.08, 20.334], [3.89, 1.359, 22.275], [5.862, 2.743, 22.259], [5.847, 4.134, 20.306], [3.918, 5.541, 16.424], [3.887, 6.897, 18.394], [5.86, 8.337, 18.408], [5.846, 9.72, 16.392], [3.918, 5.487, 20.334], [3.949, 6.897, 22.274], [5.859, 8.337, 22.259], [5.847, 9.718, 20.362], [0.0, 0.056, 24.244], [7.808, 1.412, 26.217], [1.974, 2.743, 26.23], [1.99, 4.135, 24.214], [0.0, 11.079, 28.155], [0.028, 1.412, 30.093], [1.974, 2.744, 30.079], [1.989, 4.134, 28.182], [7.836, 5.544, 24.244], [0.031, 6.956, 26.218], [1.977, 8.337, 26.23], [1.99, 9.72, 24.276], [0.0, 5.485, 28.155], [7.805, 6.956, 30.092], [1.976, 8.337, 30.08], [1.989, 9.718, 28.127], [3.918, 0.052, 24.244], [3.946, 1.359, 26.214], [5.862, 2.744, 26.23], [5.846, 4.135, 24.275], [3.918, 11.08, 28.155], [3.89, 1.359, 30.096], [5.862, 2.743, 30.08], [5.847, 4.134, 28.127], [3.918, 5.541, 24.244], [3.887, 6.897, 26.215], [5.86, 8.337, 26.229], [5.846, 9.72, 24.213], [3.918, 5.487, 28.155], [3.949, 6.897, 30.094], [5.859, 8.337, 30.08], [5.847, 9.718, 28.183]]}, "superlattice_after_relaxing": {"cell_A": [[7.836, 0.0, 0.0], [0.0, 11.082, 0.0], [0.0, 0.0, 31.088]], "symbols": ["Si", "Si", "Si", "Si", "Ge", "Si", "Si", "Si", "Ge", "Si", "Si", "Ge", "Ge", "Ge", "Ge", "Si", "Si", "Si", "Si", "Si", "Si", "Si", "Ge", "Si", "Si", "Ge", "Si", "Si", "Si", "Si", "Ge", "Si", "Si", "Si", "Si", "Si", "Ge", "Si", "Si", "Si", "Ge", "Si", "Si", "Ge", "Ge", "Ge", "Ge", "Si", "Si", "Si", "Si", "Si", "Si", "Si", "Ge", "Si", "Si", "Ge", "Si", "Si", "Si", "Si", "Ge", "Si", "Ge", "Si", "Ge", "Ge", "Ge", "Si", "Si", "Si", "Ge", "Ge", "Si", "Ge", "Ge", "Ge", "Ge", "Si", "Si", "Si", "Si", "Ge", "Si", "Si", "Ge", "Si", "Si", "Ge", "Ge", "Ge", "Si", "Ge", "Si", "Si", "Ge", "Si", "Ge", "Ge", "Ge", "Si", "Si", "Si", "Ge", "Ge", "Si", "Ge", "Ge", "Ge", "Ge", "Si", "Si", "Si", "Si", "Ge", "Si", "Si", "Ge", "Si", "Si", "Ge", "Ge", "Ge", "Si", "Ge", "Si", "Si"], "positions_A": [[7.81, 0.033, 0.96], [7.831, 1.425, 2.866], [1.972, 2.753, 2.88], [1.984, 4.135, 0.965], [0.004, 0.002, 4.807], [0.021, 1.394, 6.763], [1.967, 2.75, 6.746], [1.986, 4.119, 4.81], [-0.001, 5.521, 0.989], [-0.001, 6.973, 2.891], [1.945, 8.312, 2.9], [1.957, 9.741, 0.979], [7.836, 5.5, 4.776], [7.831, 6.924, 6.741], [1.998, 8.308, 6.725], [1.989, 9.709, 4.783], [3.943, 0.018, 0.959], [3.922, 1.392, 2.879], [5.863, 2.757, 2.886], [5.852, 4.146, 0.985], [3.915, 0.004, 4.795], [3.897, 1.361, 6.741], [5.87, 2.757, 6.745], [5.85, 4.142, 4.787], [3.919, 5.497, 0.966], [3.919, 6.926, 2.892], [5.891, 8.334, 2.875], [5.878, 9.726, 0.959], [3.918, 5.502, 4.832], [3.923, 6.873, 6.75], [5.836, 8.332, 6.742], [5.848, 9.717, 4.783], [7.814, 0.028, 8.68], [7.832, 1.424, 10.583], [1.973, 2.751, 10.592], [1.989, 4.126, 8.674], [0.004, -0.001, 12.525], [0.028, 1.41, 14.463], [1.973, 2.744, 14.429], [1.986, 4.125, 12.512], [0.003, 5.507, 8.715], [-0.001, 6.971, 10.612], [1.945, 8.309, 10.633], [1.962, 9.734, 8.71], [7.838, 5.503, 12.503], [7.835, 6.933, 14.466], [2.004, 8.316, 14.464], [1.988, 9.708, 12.515], [3.939, 0.025, 8.692], [3.921, 1.394, 10.612], [5.862, 2.76, 10.607], [5.847, 4.147, 8.704], [3.915, -0.003, 12.522], [3.891, 1.356, 14.464], [5.865, 2.742, 14.451], [5.85, 4.146, 12.509], [3.915, 5.507, 8.668], [3.919, 6.927, 10.609], [5.891, 8.334, 10.594], [5.873, 9.739, 8.694], [3.916, 5.501, 12.549], [3.919, 6.873, 14.468], [5.832, 8.315, 14.441], [5.849, 9.716, 12.5], [0.006, 0.054, 16.435], [7.81, 1.414, 18.405], [1.975, 2.745, 18.421], [1.996, 4.126, 16.397], [-0.0, 11.084, 20.346], [0.028, 1.414, 22.286], [1.974, 2.745, 22.273], [1.989, 4.135, 20.375], [7.841, 5.531, 16.439], [0.033, 6.956, 18.406], [1.978, 8.339, 18.426], [1.997, 9.716, 16.471], [-0.0, 5.487, 20.346], [7.805, 6.959, 22.284], [1.976, 8.34, 22.27], [1.99, 9.723, 20.32], [3.913, 0.063, 16.444], [3.945, 1.364, 18.412], [5.86, 2.746, 18.42], [5.841, 4.137, 16.463], [3.919, 11.082, 20.349], [3.89, 1.362, 22.288], [5.863, 2.745, 22.272], [5.848, 4.133, 20.318], [3.914, 5.552, 16.412], [3.886, 6.897, 18.398], [5.86, 8.338, 18.428], [5.84, 9.737, 16.427], [3.919, 5.487, 20.34], [3.949, 6.899, 22.282], [5.859, 8.341, 22.277], [5.847, 9.721, 20.38], [0.0, 0.059, 24.259], [7.808, 1.415, 26.232], [1.974, 2.746, 26.253], [1.99, 4.136, 24.232], [-0.0, 11.087, 28.172], [0.022, 1.398, 30.131], [1.969, 2.751, 30.134], [1.988, 4.129, 28.216], [7.836, 5.547, 24.257], [0.033, 6.96, 26.231], [1.978, 8.343, 26.238], [1.991, 9.724, 24.284], [-0.002, 5.484, 28.165], [7.801, 6.95, 30.104], [1.97, 8.332, 30.074], [1.99, 9.725, 28.132], [3.918, 0.055, 24.256], [3.946, 1.362, 26.223], [5.861, 2.744, 26.243], [5.847, 4.137, 24.288], [3.919, 11.091, 28.165], [3.896, 1.367, 30.108], [5.868, 2.759, 30.11], [5.848, 4.13, 28.141], [3.918, 5.542, 24.254], [3.886, 6.897, 26.226], [5.859, 8.34, 26.252], [5.846, 9.723, 24.234], [3.919, 5.488, 28.168], [3.952, 6.9, 30.109], [5.864, 8.357, 30.122], [5.846, 9.724, 28.208]]}, "run_times": ["r²SCAN+rVV10 relaxation of a strained layer in VASP, 2 runs (32 atoms): 837 to 941 s each on 16 vCPUs (AMD EPYC, Intel Xeon).", "r²SCAN and HSE06 levels of a strained layer in VASP, 2 runs (32 atoms): 839 to 1,594 s each on 16 vCPUs (AMD EPYC, Intel Xeon).", "r²SCAN levels of a strained layer, without and with spin–orbit coupling, in VASP, 2 runs (32 atoms): 374 to 522 s each on 16 vCPUs (Intel Xeon).", "r²SCAN relaxation of the superlattice in VASP (128 atoms): 1,059 s on 60 vCPUs (AMD EPYC)."]}